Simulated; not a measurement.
{"formula": "GeTa2O6", "space_group": "Cc", "property": "point defect", "of": {"defect": "Ge on Ta's site", "site": ["Ta", "4a", 0.1637, 0.2474, 0.3718]}, "method": {"name": "r²SCAN supercell at one k-point, searched from several starting structures in PBEsol, relaxed in VASP, given its energies by single points in our DFT code, corrected for its size, and set against HSE06's band edges", "program": "VASP 6.6.1 for the supercells' structures, with our DFT code for their energies, our DFT code for the band edges and the permittivity, and pydefect 0.10.1 for the correction", "known_error": "This sort of defect wasn't checked systematically, but donors' levels deeper than 0.1 eV were 0.4 eV from measured ones on average, and anion vacancies' 0.6 eV, and localised holes were up to 0.8 eV too deep; formation energies were 0.5 eV off for Schottky and Frenkel pairs, nearly all in halides, and a like calculation of neutral oxygen vacancies was 0.8 eV off. All those tests but the oxygen vacancies' had VASP's energies for the supercells, and not our DFT code's. The cells weren't relaxed again in our DFT code, which would usually change the energies only slightly."}, "notes": ["This Ge has no valence electron left to give once the defect's charge is −1, so at +1 the further holes are on the host's atoms. Only the nearest neighbours are listed, so longer bonds may be left out. In such a compound of Ta, HSE06's gap may be too wide as well as too narrow, and the levels' depths err with it. The edges' error also passes into the formation energies of charged states, and of those with a shallow or localised carrier.", "The remaining notes are on the crystal's structure and ground state.", "The gap in r²SCAN is typically 20 to 30% too narrow, by our tests."], "caution": "Some of these results are doubtful; see the notes after them.", "values": {"host_band_gap_eV": 3.3, "stable_charges": [1, 0, -1], "further_charges_may_be_stable": true, "transition_levels": [{"charges": "+1/0", "above_valence_band_eV": null, "below_conduction_band_eV": null}, {"charges": "0/-1", "above_valence_band_eV": 1.07, "below_conduction_band_eV": 2.23, "kind": "hole localised at the defect"}], "formation_energy_with_fermi_level_at_valence_band_top_eV": {"+1": null, "0": 1.51, "-1": 2.58}, "formation_energy_with_fermi_level_in_mid_gap_eV": 0.93, "growth_for_these_energies": {"favours_the_defect": "most", "chemical_potentials_from_elements_at_0_K_eV": {"Ge": 0.0, "Ta": -4.0}, "in_equilibrium_with": ["the phases into which the crystal would decompose, in its place", "elemental Ge", "solid GeO₂ from the Materials Project", "solid Ta₂O₅ (structure by analogy)"]}, "unpaired_electrons": {"+1": null, "0": 1, "-1": 0}}, "structure": {"cell": {"a": 16.9, "b": 4.856, "c": 5.547, "beta": 90.03}, "sites": [["Ge", "4a", 0, 0.1912, 0], ["Ta", "4a", 0.1637, 0.2474, 0.3718], ["Ta", "4a", 0.3268, 0.2544, 0.0341], ["O", "4a", 0.0618, 0.0775, 0.2991], ["O", "4a", 0.1348, 0.4578, 0.6354], ["O", "4a", 0.2103, 0.0627, 0.0495], ["O", "4a", 0.2738, 0.436, 0.3448], ["O", "4a", 0.3502, 0.044, 0.7607], ["O", "4a", 0.4235, 0.4244, 0.0804]], "relaxed_in": "r²SCAN", "starting_structure": "a guess, made by putting other elements into another crystal's structure, and relaxing or resizing it with learned potentials"}, "ground_state": {"method": "r²SCAN", "program": "our DFT code", "energy_above_hull_meV_per_atom": 18, "magnetic_order": "none"}, "notes_on_the_results": {"notes": ["Charges from +1 to −1 were calculated, in a supercell of 72 atoms whose images lie 10.4 Å apart. There, at one mean-value k-point, away from Γ, VASP relaxed ten defect structures with PBEsol, and then, with r²SCAN, the best at each charge that the defect held. A relaxation stops, often at its first step in the second functional, once it is predicted to gain under 4 meV more in the first or 8 meV in the second, and that gain is counted. One that runs out of steps may have up to 50 meV left. The size correction (after Kumagai and Oba) uses a static permittivity of 20 to 45 by axis. Of two sites it is on the one that is lowest at a charge of −1, by 0.09 eV in PBEsol. Its other charges were started only there, and on another site its levels may differ.", "Aligned by the mean electrostatic potential, HSE06's valence-band top lies 0.33 eV below r²SCAN's, and its conduction-band bottom 0.34 eV above r²SCAN's, whose gap is 2.63 eV with the supercell's settings. These values leave out spin–orbit coupling, which narrows the ground state's gap by 0.05 eV. Unless it is said below, a deep level stays put while those edges move, so its depth changes by that edge's shift.", "The formation energies and levels are from single points in our DFT code with r²SCAN, at the same k-point, on the structures that VASP relaxed: the perfect cell's and the defect's at charges of +1, 0 and −1, and also as the trapped hole distorts it. The elements' energies are our DFT code's too, as the chemical potentials are. The structures, the spins, the orbitals that decide which states count and the relaxation that follows a capture are VASP's. So are r²SCAN's own gap and band edges above, and the energy by which the perfect crystal traps a carrier, which therefore compares only roughly with the energies here.", "The level (+1/0) isn't settled, since if the localised hole comes out too deep, it comes out too near the valence band. At the level (0/−1) the hole is localised on a single Ge (one with 3 O neighbours). Its energy is taken from the orbital that it empties, in the distorted cell with that orbital filled, since r²SCAN would spread it out, and moves with the valence-band top from r²SCAN to HSE06. In our tests holes that spread this far over their neighbours came out 0.2 to 0.3 eV too deep in a cell of the usual size.", "At a charge of −1, it has 6 O at 1.84 to 2.01 Å, where Ta had 6 O at 1.85 to 2.15 Å. At a charge of +1, it has 6 O at 1.84 to 2.01 Å, where Ta had 6 O at 1.85 to 2.15 Å, and one Ge atom has moved 0.7 Å off its site. At a charge of 0 the defect has the localised hole. 47% of its orbital is on one Ge, with 26% in all on three O nearby. The Ge's 3 bonds to O, of 1.92 to 2.02 Å, shorten by between 0.12 and 0.15 Å. The Ge moves 0.27 Å relative to those neighbours.", "These energies put the crystal 18 meV per atom above its competing phases of other formulas, which is within the functional's error, so it is taken as level with them, which narrows the chemical potentials' range or fixes them.", "The following capture's numbers are only for information, and aren't settled, since the carrier is loosely trapped, and in GaN such a one's emission came out 0.8 eV too low. At a charge of 0 the defect can capture an electron from the conduction-band bottom, which frees 2.23 eV. The atoms then move, by 3.0 amu^½ Å in mass-weighted distance, and give 1.00 eV to phonons, so the emission peaks at 1.23 eV. Of that relaxation, 0.27 eV is the correction for the cell's size, mostly for the ions' polarisation beyond it. The motion and its forces are only those within the cell. By the forces that set off that motion, the phonons' mean energy is 65 meV, and so the Huang–Rhys factor is 15. That makes the band 0.60 eV wide at half its height in the cold, and 0.65 eV at 300 K. The two states' parabolas cross 0.38 eV up, which is the classical barrier to capture without light. Any error in HSE06's gap passes into these energies.", "A separate search, for the crystal's doping limits, found this defect lower, with a formation energy at the valence-band top of 8.23 eV at a charge of −3 (for a charged state, that is VASP's energy plus the two codes' difference in this study), though perhaps on another site. So a stable charge or a level may be missing or wrong here. By this method a hole also traps itself in the perfect crystal, by 0.78 eV, so no more than the rest of its depth binds it to the defect.", "O₂ is taken as no richer than at 1000 K and 1 bar, and all else is at 0 K. With the Fermi level less than 0.72 eV below the conduction-band bottom its energy is below zero, so it would form until it had pushed the Fermi level back.", "With two or more holes, this defect may have a lower structure than the search found, since two O atoms can then bond, and not every pair was tried. So the values that this is likeliest to change aren't given, and the others are for the structures that were found."]}, "run_times": {"this_property": ["Our DFT code, r²SCAN single point (18 atoms, 36 k-points): 17 s on 4 vCPUs (Intel Xeon).", "Our DFT code, HSE06 single point with band energies (18 atoms, 36 k-points, bands at 3 k-points): 93 s on 16 vCPUs (Intel Xeon).", "Our DFT code, r²SCAN single point with band energies (18 atoms, 100 k-points, bands at 4 k-points): 64 s on 4 vCPUs (Intel Xeon).", "Our DFT code, r²SCAN DFPT Γ-point phonons, permittivity and Born charges with their ground state (18 atoms, 72 k-points, further k-points of its own for the field's response): 71 s on 16 vCPUs (AMD EPYC).", "pydefect, finite-size charge corrections, 19 runs: 2 to 4 s each on 4 vCPUs, summing to 44 s.", "Our DFT code, r²SCAN single point, 5 runs (72 atoms, 1 k-point): from 39 s to 83 s (spin-polarised) on 4 vCPUs (Intel Xeon), summing to 4.2 min.", "Our DFT code, r²SCAN single point with band energies (18 atoms, 100 k-points, bands at 14 k-points): 44 s on 4 vCPUs (Intel Xeon).", "Its runs, timed or not, include those on the perfect crystal, and any on an element, but not those behind its hull of competing phases."]}}